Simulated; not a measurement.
{"formula": "Rb2PbBr6", "space_group": "Fm-3m", "property": "effective masses", "method": {"name": "r²SCAN+rVV10 without spin–orbit coupling or phonons, as the bare bands' conductivity masses, averaged over each edge's carriers at 300 K", "program": "The DFT code and BoltzTraP2 26.3.1"}, "notes": ["The distance to the next band is the least at one k-point, among the states within 0.1 eV of the edge.", "Spin–orbit coupling on its heavy atoms can change the masses markedly.", "Spin–orbit coupling splits a degenerate valence top, and in our tests on nine cubic crystals made the holes' density-of-states mass 1.8 times lighter."], "caution": "Some of these results are doubtful; see the notes after them.", "structure": {"cell": {"a": 10.7}, "sites": [["Rb", "8c", 0.25, 0.25, 0.25], ["Pb", "4a", 0, 0, 0], ["Br", "24e", 0.2526, 0, 0]], "relaxed_in": "r²SCAN+rVV10", "starting_structure": "a calculated one from the Alexandria database"}, "values": {"electron_mass_mₑ": 0.23, "electron_density_of_states_mass_mₑ": 0.22, "effective_density_of_conduction_states_at_300_K_per_cm3": 2.6e+18, "conduction_bottom_at": "Γ", "distance_to_the_next_conduction_band_eV": 4.8, "hole_mass_mₑ": 1.6, "hole_density_of_states_mass_mₑ": 6.1, "effective_density_of_valence_states_at_300_K_per_cm3": 3.8e+20, "valence_top_at": "Γ", "distance_to_the_next_valence_band_eV": 0.0}, "ground_state": {"method": "r²SCAN+rVV10", "program": "dft", "energy_above_hull_meV_per_atom": 32, "magnetic_order": "none"}, "notes_on_the_results": {"notes": ["Three bands meet at the valence top, to within 5 meV.", "The gap of these bands, 0.36 eV, is well under HSE06's with spin–orbit coupling, 0.92, so a light band's mass is probably too light.", "The remaining notes are on the crystal's structure and ground state.", "In r²SCAN+rVV10, a gap as narrow as this crystal's is often half the real one, or less."], "on_the_method": {"known_error": "These bands' gap is far from HSE06's, which our tests don't cover, and a light band's mass can then be off by a factor of two or more."}}, "run_times": {"this_property": ["r²SCAN+rVV10 single point with band energies, 3 runs (9 atoms, 4×4×4 k-mesh): from 9 s (bands at 14 k-points) to 13 s (bands at 16 k-points) on 4 vCPUs (Intel Xeon), summing to 32 s.", "r²SCAN+rVV10 single point with band energies, 4 runs (9 atoms, 4×4×4 k-mesh): from 9 s to 27 s (both of those: bands at 320 k-points) on 16 vCPUs (Intel Xeon), summing to 63 s.", "BoltzTraP2, band interpolation and Boltzmann transport (9 atoms, 9 bands, 281 irreducible k-points): 15 s on 4 vCPUs (AMD EPYC).", "Together these used 20 vCPU-minutes."]}}